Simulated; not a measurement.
{"material": "amorphous Ge₄₉In₂₀Se₃₁", "family": "selector and phase-change alloys", "design": {"base": "Ge", "second": "Se", "second_percent": 31, "third": "In", "third_percent": 20, "fourth": null, "fourth_percent": 0}, "nominal_atomic_percent": {"Ge": 49.0, "In": 20.0, "Se": 31.0}, "method": "A learned potential (a NEP) cooled 6 melts of about 100 atoms (starting temperature 1200 K) at 0.7 K/ps, under 0.3 GPa, and another, PET-MAD, annealed them. r²SCAN+rVV10 then relaxed each glass's atoms and volume at 0 K. The melts were cooled under a load, which was chosen to bring six trial glasses near their measured densities. So fast a quench leaves more disorder than a real glass has, and the composition may really crystallise or unmix. The cells were relaxed in r²SCAN+rVV10 at one k-point, without spin, first by VASP and then more tightly by our DFT code, which moved a cell's atoms by up to 0.87 Å. The density, the neighbours, the spectrum and HSE06's levels are our DFT code's, of the cells as it left them. The moduli, the formation energy and any dielectric constant are VASP's, of the cells as VASP had left them. A cell counts as relaxed if no force is over 0.15 eV/Å. A learned potential proposes how the ions follow a strain or a field, and directions in which it slides are pinned. That can leave one cell's modulus a fifth too high. The moduli are Voigt's averages, an upper bound. Neighbours are counted within 0.4 Å of the sum of their covalent radii but not across four-membered rings, and their means are over the atoms. The mean bond length averages each kind of bond's median. The formation energy is from the elements' crystals and molecules, whose runs had their own cutoff and k-meshes, with no correction. The electrons' responses are plain r²SCAN's. The spectrum is our DFT code's, of independent electrons on a 2×2×2 mesh, with the empty bands raised by HSE06's shift. Tauc's line is fitted where α is 100,000 to 400,000 per cm. The index is at 1550 nm, from that spectrum alone. The index leaves out the defects' absorption, below the Tauc gap or under 0.25 eV in r²SCAN. A nearly gapless cell's index can be a fifth from the others'. In plain r²SCAN the mean gap of the cells is 0.39 eV at Γ, but 0.15 eV on the spectrum's mesh, so a gap at Γ can overstate a cell's band gap.", "check_against_measurements": {"summary": "Against measurements on chalcogenide films and glasses, this method's mean error, and its root-mean-square error in a change, were: density 3% low and 4% (32 cases, and 1 with no value); Young's modulus 14% low and 20% (32 cases); index 7% high and 11% (18 cases); dielectric constant κ 4% high and 24% (8 cases, and 2 with no value); Tauc gap 22% low and 29% (27 cases). Over amorphous materials of all sorts, they were 1% high and 2% for 50 bond lengths, and 1% high and 13% for 53 coordination numbers. Between like materials the Tauc gap did no better than predicting no change. There were too few cases to judge dielectric constant κ. No formation energy or thermal conductivity was compared. The check didn't have our DFT code's relaxation, spectra and levels, so the errors with those are untested.", "properties": {"density": {"bar": "met", "least_change_taken_as_resolved": "10%"}, "Young's modulus": {"bar": "missed, with an error in a change of 20%, against a bar of 13% and 44% for predicting no change", "least_change_taken_as_resolved": "22%"}, "refractive index": {"bar": "missed, with an error in a change of 11%, against a bar of 3.5% and 22% for predicting no change", "least_change_taken_as_resolved": "13%"}, "mean bond length": {"bar": "missed, with an error in a change of 2.7% among films, against a bar of 2% and 22% for predicting no change", "least_change_taken_as_resolved": "4%"}, "mean coordination number": {"bar": "missed, with an error in a change of 13% (15% among films), against a bar of 10% and 69% for predicting no change", "least_change_taken_as_resolved": "17%"}}, "failed": {"Tauc gap, between like materials": "an error in a change of 29%, against a bar of 9% and 24% for predicting no change"}}, "density_g_per_cm3": {"mean": 5.422, "standard_error": 0.027, "cells": 6}, "youngs_modulus_gpa": null, "refractive_index": null, "tauc_gap_ev": {"mean": 0.452, "standard_error": 0.068, "cells": 6}, "mean_coordination": {"mean": 3.587, "standard_error": 0.028, "cells": 6}, "mean_bond_length_angstrom": {"mean": 2.583, "standard_error": 0.004, "cells": 6}, "formation_energy_ev_per_atom": {"mean": -0.141, "standard_error": 0.006, "cells": 6}, "reuss_lower_bound_on_youngs_modulus_gpa": null, "neighbours": {"Ge": {"Ge": {"number": 2.741, "median_distance_angstrom": 2.474}, "In": {"number": 0.384, "median_distance_angstrom": 2.693}, "Se": {"number": 0.803, "median_distance_angstrom": 2.453}}, "In": {"Ge": {"number": 0.942, "median_distance_angstrom": 2.693}, "In": {"number": 0.417, "median_distance_angstrom": 2.925}, "Se": {"number": 2.492, "median_distance_angstrom": 2.763}}, "Se": {"Ge": {"number": 1.269, "median_distance_angstrom": 2.453}, "In": {"number": 1.608, "median_distance_angstrom": 2.763}}}, "spectrum": {"note": "Near and below the gap it includes the defect states that so fast a quench leaves. There one cell's transition can dominate, and so coarse a mesh can exaggerate it. Points that those lowest transitions dominate are left out.", "photon_energy_ev": [1.0, 1.5, 2.0, 2.5, 3.0, 3.5], "epsilon_2": [7.695, 9.434, 11.548, 13.38, 14.005, 14.41]}, "each_cells_hse06_gap_between_levels_at_gamma_ev": [0.593, 0.548, 0.483, 0.639, 0.618, 0.602], "hse06_shift_of_the_spectrum_ev": 0.258, "each_cells_refractive_index": null, "notes_on_the_results": {"why_null": "Values of refractive_index and each_cells_refractive_index that aren't known to be sound are left out. Values of youngs_modulus_gpa, reuss_lower_bound_on_youngs_modulus_gpa and each_cells_refractive_index that aren't known to be sound are left out.", "remarks": ["Cell 1 gave no response to a field. As VASP had left it, its gap in r²SCAN is under 0.25 eV on the spectrum's finer mesh, which is too narrow for a finite field, and its response is left out.", "Cell 2 gave no response to a field. The electrons didn't reach self-consistency.", "Cell 3 gave no response to a field. As VASP had left it, its gap in r²SCAN is under 0.25 eV, which is too narrow for a finite field.", "Cell 4 gave no response to a field. As VASP had left it, its gap in r²SCAN is under 0.25 eV on the spectrum's finer mesh, which is too narrow for a finite field, and its response is left out.", "HSE06's highest filled and lowest empty levels at Γ may be a defect's.", "HSE06's shift is how much further apart it puts the six levels on each side of the gap, on average, than r²SCAN does.", "Tauc's line is fitted to the cells' mean r²SCAN spectrum of independent electrons, raised by HSE06's shift, where α is 100,000 to 400,000 cm⁻¹.", "The cells that have a spectrum have a mean density of 5.422 g/cm³."]}, "run_times": ["melt and quench on a learned NEP in LAMMPS, and an anneal on PET-MAD-S 1.6, 6 runs (100 atoms): 989 to 1,045 s each on 4 vCPUs (AMD EPYC).", "r²SCAN+rVV10 relaxation in our DFT code, 6 runs (100 atoms): 71 to 263 s each on 8 vCPUs (AMD EPYC).", "r²SCAN optical spectrum and HSE06 levels in our DFT code, 6 runs (100 atoms): 97 to 234 s each on 16 vCPUs (AMD EPYC, Intel Xeon)."]}